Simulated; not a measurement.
{"formula": "La4InSbS9", "space_group": "P4_12_12", "property": "relaxed structure and ground state", "method": {"name": "r²SCAN+D3", "program": "dft", "in_general": "The crystal is relaxed with density functional theory in a plane-wave PAW code, using r²SCAN+D3, with spin. That is r²SCAN, a meta-GGA functional, with the D3(BJ) correction for dispersion forces. DFT starts from a learned potential's guess (PET-MAD or PET-OMat) where that lies near the starting structure, and from the starting structure too where the guess goes far. A few collinear magnetic orders are tried wherever a moment survives, and the relaxation keeps the starting symmetry unless such an order lowers it. All this is at 0 K, for perfectly ordered crystals, without zero-point energy, spin–orbit coupling or a Hubbard U. D3 adds an attraction between pairs of atoms, whose strength goes by their elements and their numbers of neighbours. It is used with Becke–Johnson damping and without its three-body term. D4 has one, but its pair terms differ too, since they depend on charges and have other fitted numbers. In the binding between layers, chains or molecules, that difference outweighed the triples in about half of 38 crystals that we compared. For some elements the pairs' strength can change abruptly with the number of neighbours, which put steps of up to 75 meV per atom in the energies of their measured crystals as we scaled the cells. Such steps turned up with Cr, Mn, Fe, Co, Ni, Ge, Mo, Tc, Ru, Pd, In, Sn, W, Re, Tl and Pb, though seldom with some of them."}, "notes": ["The dispersion term of r²SCAN+D3 can change abruptly with an atom's number of neighbours. As we scaled measured crystals' cells, this put steps of up to 5 meV per atom in the energies of some with In. We didn't check this crystal or its elements' references for such a step. One could make its cell and energy wrong."], "values": {"volume_Å3_per_atom": 24.9, "density_g_per_cm3": 4.8, "formation_energy_eV_per_atom": -1.906, "band_gap_eV": 2.62, "least_direct_gap_eV": 2.66, "magnetic_order": "none"}, "structure": {"cell": {"a": 10.278, "c": 28.283}, "sites": [["La", "8b", 0.0019, 0.232, 0.1993], ["La", "8b", 0.0103, 0.3519, 0.0522], ["La", "8b", 0.0564, 0.7289, 0.9079], ["La", "8b", 0.06, 0.2759, 0.9114], ["In", "8b", 0.0126, 0.7969, 0.047], ["Sb", "8b", 0.007, 0.1374, 0.6937], ["S", "4a", 0.182, 0.182, 0], ["S", "4a", 0.809, 0.809, 0], ["S", "8b", 0.0024, 0.6054, 0.0987], ["S", "8b", 0.0026, 0.4964, 0.7179], ["S", "8b", 0.0057, 0.9848, 0.1031], ["S", "8b", 0.0091, 0.176, 0.7876], ["S", "8b", 0.0179, 0.8134, 0.8002], ["S", "8b", 0.1752, 0.702, 0.6263], ["S", "8b", 0.1888, 0.299, 0.1275], ["S", "8b", 0.1938, 0.7957, 0.5042]], "relaxed_in": "r²SCAN+D3", "starting_structure": "a measured one from the Crystallography Open Database", "before_relaxation": {"space_group": "P4_12_12", "cell": {"a": 10.273, "c": 28.312}, "sites": [["La", "8b", 0.003, 0.2319, 0.1991], ["La", "8b", 0.0104, 0.3518, 0.0524], ["La", "8b", 0.0558, 0.729, 0.9082], ["La", "8b", 0.0597, 0.2759, 0.9116], ["In", "8b", 0.0129, 0.7966, 0.0472], ["Sb", "8b", 0.0072, 0.1386, 0.6942], ["S", "4a", 0.1834, 0.1834, 0], ["S", "4a", 0.8107, 0.8107, 0], ["S", "8b", 0.002, 0.6059, 0.0987], ["S", "8b", 0.0032, 0.4964, 0.7182], ["S", "8b", 0.0053, 0.986, 0.1022], ["S", "8b", 0.0075, 0.1763, 0.7883], ["S", "8b", 0.017, 0.8143, 0.8001], ["S", "8b", 0.1757, 0.7026, 0.6264], ["S", "8b", 0.1895, 0.2988, 0.1275], ["S", "8b", 0.194, 0.7945, 0.5035]]}}, "measured": ["The calculation began from the structure of COD 4117406 (Zhao et al., Journal of the American Chemical Society, 2012, doi:10.1021/ja2109008)."], "notes_on_the_results": {"notes": ["Relaxed La₄InSbS₉: space group P4_12_12, 120 atoms in the primitive cell, 24.90 Å³ per atom, 4.80 g/cm³", "Neighbours: La1 has 8 S (6 at 2.83 to 2.93 and 2 at 3.48 to 3.59 Å) [1 more S at 3.72 Å]. La2 has 7 S (6 at 2.85 to 2.92 and 1 at 3.63 Å) [1 more S at 3.74 Å]. La3 has 8 S (7 at 2.84 to 3.19 and 1 at 3.73 Å). La4 has 8 S (6 at 2.84 to 2.96 and 2 at 3.69 to 3.77 Å). In has 4 S (2 at 2.45, 1 at 2.48 and 1 at 2.50 Å) [InS₄ tetrahedron, angles 104 to 115°]. Sb has 4 S at 2.45 to 2.86 Å [SbS₄, all to one side, with angles of 79 to 162°]. S1 has 4 La (2 at 2.89 and 2 at 2.96 Å). S2 has 2 In at 2.48 Å (112° apart) and 4 La (2 at 3.59 and 2 at 3.73 Å). S3 has 1 In at 2.45 Å and 3 La (1 at 2.92, 1 at 2.93 and 1 at 2.95 Å). S4, S8 and S9 have 4 La at 2.83 to 2.93 Å. S5 has 1 In at 2.50 Å, 1 Sb at 2.86 Å and 2 La at 2.91 and 2.96 Å. S6 has 2 Sb at 2.47 and 2.68 Å and 3 La (1 at 2.93, 1 at 3.63 and 1 at 3.69 Å). S7 has 1 Sb at 2.45 Å and 3 La (1 at 2.90, 1 at 2.93 and 1 at 3.19 Å). S10 has 1 In at 2.45 Å and 4 La (2 at 2.92 to 3.02 and 2 at 3.48 to 3.77 Å). The shortest La–Sb distance is 3.80 Å and Sb–Sb 3.81 Å.", "Formation energy: −1.906 eV per atom, from double hcp La (space group P6_3/mmc), fcc In (space group Fm-3m, not its usual form), rhombohedral Sb (space group R-3m) and orthorhombic S₈ (space group Fddd).", "Magnetism: no moments survive from a start with parallel spins.", "Band gap (r²SCAN+D3): 2.62 eV, indirect, from Γ to a point near k = (0.38, 0, 0). At their nearest, the two edges' k-points lie 0.23 Å⁻¹ apart. The least direct gap is 2.66 eV, at a point near k = (0.08, 0.08, 0). Here k is in the reciprocal axes of the conventional cell."]}, "run_times": {"this_calculation": ["The learned potential PET-MAD, first guess at the structure, which DFT may not use (120 atoms): 14 s on 4 vCPUs (Intel Xeon).", "r²SCAN+D3 single point, 2 runs (120 atoms): 2.2 min (9 k-points, spin-polarised) and 3.6 min (16 k-points) on 16 vCPUs (Intel Xeon).", "r²SCAN+D3 relaxation (120 atoms, 9 k-points, 6 steps): 2.7 min on 16 vCPUs (AMD EPYC).", "r²SCAN+D3 single point with band energies, 3 runs (120 atoms, 9 k-points): from 5.9 min (bands at 17 k-points) to 8.6 min (bands at 13 k-points) on 16 vCPUs (Intel Xeon), summing to 21 min.", "s-dftd3, D3 dispersion energies at several volumes (120 atoms): 1 s on 4 vCPUs (AMD EPYC).", "Together these used 7.9 vCPU-hours."]}}